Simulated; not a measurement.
{"formula": "FeV(P2O7)2", "space_group": "P1", "property": "band gap", "method": {"name": "HSE06, without phonons or spin–orbit coupling", "program": "dft", "known_error": "In our tests on 44 magnetic insulators of 3d metals, HSE06 missed the measured gap, mostly an edge of absorption, by 0.7 eV on average, and was usually too wide."}, "notes": ["Whether the gap is direct is judged in the zone of the magnetic cell, which is twice as large as the crystal's primitive cell and folds its bands.", "The remaining notes are on the crystal's structure and ground state.", "r²SCAN+U can choose the wrong magnetic order, or give one to a crystal that really has none."], "structure": {"cell": {"a": 4.811, "b": 6.958, "c": 7.948, "alpha": 89.51, "beta": 89.06, "gamma": 74.05}, "sites": [["Fe", "1a", -0.0037, 0.0012, 0.0007], ["V", "1a", 0.4274, 0.5402, 0.4986], ["P", "1a", 0.4546, 0.1588, 0.76], ["P", "1a", 0.6017, 0.7633, 0.1792], ["P", "1a", 0.8202, 0.7726, 0.6864], ["P", "1a", 0.9845, 0.3775, 0.2637], ["O", "1a", 0.0748, 0.1876, 0.168], ["O", "1a", 0.0661, 0.7096, 0.5561], ["O", "1a", 0.1824, 0.1034, 0.8024], ["O", "1a", 0.2477, 0.4401, 0.3229], ["O", "1a", 0.3655, 0.8015, 0.0536], ["O", "1a", 0.386, 0.3458, 0.6434], ["O", "1a", 0.4827, 0.7369, 0.3594], ["O", "1a", 0.6153, 0.6388, 0.6695], ["O", "1a", 0.6453, 0.9923, 0.6321], ["O", "1a", 0.6335, 0.183, 0.9068], ["O", "1a", 0.782, 0.3752, 0.4165], ["O", "1a", 0.781, 0.9078, 0.1866], ["O", "1a", 0.8077, 0.5438, 0.1395], ["O", "1a", 0.9242, 0.7759, 0.8615]], "relaxed_in": "r²SCAN+U (U = 2.5 eV on Fe and 1 eV on V)", "starting_structure": "a calculated one from the Materials Project"}, "values": {"band_gap_eV": 2.33, "gap_type": "indirect, but nearly direct", "least_direct_gap_eV": 2.34, "sizes_of_the_largest_moments_within_atomic_spheres_μB": {"Fe": 4.12}}, "ground_state": {"method": "r²SCAN+U", "program": "dft", "energy_above_hull_meV_per_atom": 27, "band_gap_eV": 1.39, "magnetic_order": "antiferromagnetic"}, "run_times": {"this_property": ["HSE06 single point with band energies (40 atoms, 18 k-points, bands at 10 k-points, spin-polarised): 2.7 min on 32 vCPUs (AMD EPYC)."]}}